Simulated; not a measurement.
{"formula": "SrCuF4", "space_group": "I4/mcm", "property": "relaxed structure and formation energy", "method": {"name": "r²SCAN", "program": "dft", "known_error": "On oxides and halides in our tests, it missed measured formation enthalpies by 0.07 eV per atom and volumes by 1% on average. Its competing phases and elements may have used any of our builds. Put on one zero, their energies agreed within 0.13 meV per atom in nine of ten, but about one magnetic run in fifty ended in another state."}, "notes": ["A learned potential took the relaxation's first steps, and DFT finished it. No distortion of lower symmetry was looked for, except any that an order of spins or orbitals brings, so the crystal may be unstable against one.", "The hull is built from a list of measured and predicted phases of these elements, in the same method. Most of those were relaxed by a learned potential and then loosely by DFT, which in a few left the potential's cell as it was.", "In our tests the cohesive energies of 22 transition metals missed by 0.4 eV per atom on average, and a compound carries its elements' errors in proportion.", "The formation energy is relative to fcc Sr (ferromagnetic in r²SCAN, unlike the real metal; the moments lower that metal by about 8 meV per Sr atom), fcc Cu and F₂ molecules.", "Its gap is called direct or indirect in the zone of the magnetic cell, which is twice as large as the crystal's primitive cell and folds its bands.", "r²SCAN can choose the wrong magnetic order, or give one to a crystal that really has none."], "caution": "Some of these results are doubtful; see the notes after them.", "structure": {"cell": {"a": 5.66, "c": 10.591}, "sites": [["Sr", "4a", 0, 0, 0.25], ["Cu", "4d", 0, 0.5, 0], ["F", "16l", 0.1697, 0.6697, 0.1241]], "relaxed_in": "r²SCAN", "before_relaxation": {"source": "a measured one from the Crystallography Open Database", "space_group": "I4/mcm", "cell": {"a": 5.643, "c": 10.672}, "sites": [["Sr", "4a", 0, 0, 0.25], ["Cu", "4d", 0, 0.5, 0], ["F", "16l", 0.1648, 0.6648, 0.123]]}}, "values": {"formation_energy_eV_per_atom": -3.055, "energy_above_hull_meV_per_atom": 0, "cohesive_energy_eV_per_atom": 4.59, "band_gap_eV": 2.51, "gap_is_direct": false, "least_direct_gap_eV": 2.57, "density_g_per_cm3": 4.45, "volume_Å3_per_atom": 14.14, "magnetic_order": "antiferromagnetic", "kind_of_order_is_decided_in_this_method": true, "net_moment_μB_per_formula_unit": 0.0, "dimensions_of_bonding": 3, "is_polar": false, "nearest_neighbours_Å": {"Cu–F": 1.89, "Sr–F": 2.49}, "neighbours": {"Sr": "8 F at 2.49 Å [SrF₈ square antiprism]", "Cu": "4 F at 1.89 Å [CuF₄ square]", "F": "1 Cu at 1.89 Å and 2 Sr at 2.49 Å"}, "shortest_distances_of_other_pairs_Å": {"Sr–Cu": 3.88}, "lowest_mixture_of_other_formulas": [{"formula": "Sr2CuF6", "space_group": "Cmce", "share_of_atoms": 0.75, "formation_energy_eV_per_atom": -3.448, "structure_is_from": "the Materials Project"}, {"formula": "CuF2", "space_group": "P2_1/c", "share_of_atoms": 0.25, "formation_energy_eV_per_atom": -1.833, "structure_is_from": "the Materials Project"}], "energy_above_that_mixture_meV_per_atom": -11}, "measured": ["Measured at an unlisted temperature: a = 5.643 Å and c = 10.672 Å (Angewandte Chemie (German Edition) 83, 440, 1971; COD 1534089). The relaxed volume is 0.2% smaller. In the measured cell, the relaxed fractional coordinates put every atom within 0.05 Å of its measured place.", "Measured: volume 14.16 Å³/atom (diffraction)."], "notes_on_the_results": {"notes": ["Through its 8 F, Sr shares edges with 4 Sr, and corners with 8 Cu. Through its 4 F, Cu shares corners with 8 Sr.", "Learned potentials relaxed some other structures of this formula and put them higher, and DFT didn't calculate them, so one may still be lower. The nearest is in space group Cmc2_1, and is estimated to lie about 55 meV per atom higher.", "The relaxed crystal is itself among the listed phases, one from the Materials Project, and the Materials Project or the COD lists a sample in its space group.", "Without a U, the gap in r²SCAN of a compound with moments on an open d shell can be several times too narrow."]}, "run_times": {"relaxation_and_ground_state": ["r²SCAN single point, 11 runs: from 6 s (12 atoms, 75 k-points, light settings) to 21 s (12 atoms, 256 k-points, spin-polarised) on 4 vCPUs, summing to 2.4 min.", "r²SCAN single point, 2 runs (24 atoms, spin-polarised): 8 s (32 k-points, light settings) and 10 s (128 k-points) on 16 vCPUs (AMD EPYC).", "r²SCAN relaxation (12 atoms, 75 k-points, spin-polarised, 6 steps): 9 s on 4 vCPUs (AMD EPYC).", "r²SCAN single point with band energies, 2 runs (24 atoms, 128 k-points, spin-polarised): 13 s (bands at 13 k-points) and 22 s (bands at 42 k-points) on 16 vCPUs (AMD EPYC).", "Together these used 24 vCPU-minutes."]}}